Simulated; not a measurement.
{"formula": "AcPaNi2Si2", "space_group": "P-3m1", "property": "orbital make-up of the electronic states", "method": {"name": "r²SCAN, with Löwdin's projections of the states", "program": "our DFT code", "known_error": "In our tests on 61 crystals, our DFT code and VASP agreed within 0.05 eV on a centre and 1 point on a share nine times in ten, but another choice of orbitals often changes a share by 10 to 60% of itself, and typically moves a centre by 0.1 eV, or by 0.3 for an early metal's d and 0.7 for a metal's p."}, "notes": ["Our DFT code projects the states on free atoms' orbitals, made orthogonal by Löwdin's method, and our own script averages over energy, so counts and shares are approximate.", "A shell's centre is the mean energy of the middle 80% of its filled states, over all its element's atoms, and its marks are the means around their 10% and 90% points. Its count includes its share of the bonds, so a formally empty shell has one too.", "Energies are from the Fermi level, and states are counted down to −12 eV, or −17 for Ac 6d, Pa 6d and Si 3p. A shell may have gaps between its marks, so its centre is a mean and needn't be a level. Weight in a distant band can pull a mark far out, and the centre too.", "In reality the 5f states of Pa are much changed by spin–orbit coupling and by correlation, which are left out, so their figures are only a rough guide.", "Densities of states are of both spins, and are converged to about 5%, except beside narrow peaks and in dips. Those at the Fermi level are averaged over about 0.1 eV, so beside a steep edge they take in its tail.", "The rest of the states lies in shells that aren't named, such as most elements' outer s, or in no orbital, as between the atoms. Most metals' empty p shells aren't projected on, so their neighbours' counts and shares take in part of that weight.", "The d shells of Ac and Pa are wide enough to take in part of the neighbours' states, so their weight in the filled states and at the Fermi level can be too high.", "The f shell of Ac is empty in the free atom, so its count is mixed in from other states, and its weight in the filled states and at the Fermi level depends much on the projection.", "The remaining notes are on the crystal's structure and ground state.", "Few compounds of Pa have been made, so a missing competing phase is likelier than usual.", "DFT can miss strong correlation in the 5f bands of protactinium, so the real states at the Fermi level may be quite different."], "values": {"filled_shells": {"Ac 6d": {"electrons_per_atom": 2.2, "centre_eV": -2.71, "lower_mark_eV": -7.8, "upper_mark_eV": -0.5}, "Ac 5f": {"electrons_per_atom": 0.4, "centre_eV": -2.54, "lower_mark_eV": -7.2, "upper_mark_eV": -0.4}, "Pa 6d": {"electrons_per_atom": 3.3, "centre_eV": -3.12, "lower_mark_eV": -7.6, "upper_mark_eV": -0.6}, "Pa 5f": {"electrons_per_atom": 1.6, "centre_eV": -1.33, "lower_mark_eV": -3.4, "upper_mark_eV": -0.3}, "Ni 3d": {"electrons_per_atom": 8.8, "centre_eV": -2.1, "lower_mark_eV": -3.2, "upper_mark_eV": -0.9}, "Si 3p": {"electrons_per_atom": 2.9, "centre_eV": -2.57, "lower_mark_eV": -4.7, "upper_mark_eV": -0.5}}, "states_at_the_fermi_level_per_eV_per_atom": 0.31, "mean_states_per_eV_per_atom_in_ranges_from_the_fermi_level": {"−1.5 to 0 eV": 0.87, "−0.3 to 0 eV": 0.55, "0 to 0.3 eV": 0.66, "0 to 1.5 eV": 1.59}, "shares_at_the_fermi_level_percent": {"Pa 5f": 29, "Ni 3d": 18, "Si 3p": 17, "Pa 6d": 15, "Ac 6d": 12, "Ac 5f": 2, "the rest": 7}, "states_at_the_fermi_level_per_eV_per_atom_of_its_element": {"Ac 6d": 0.23, "Ac 5f": 0.041, "Pa 6d": 0.27, "Pa 5f": 0.53, "Ni 3d": 0.17, "Si 3p": 0.16}}, "structure": {"cell": {"a": 4.127, "c": 8.051}, "sites": [["Ac", "1a", 0, 0, 0], ["Pa", "1b", 0, 0, 0.5], ["Ni", "2d", "1/3", "2/3", 0.2911], ["Si", "2d", "1/3", "2/3", 0.7201]], "relaxed_in": "r²SCAN", "starting_structure": "a calculated one from the Alexandria database"}, "ground_state": {"method": "r²SCAN", "program": "our DFT code", "energy_above_hull_meV_per_atom": 8, "magnetic_order": "none"}, "notes_on_the_results": {"notes": ["Within 1.5 eV of the Fermi level the density of states, per eV and atom and averaged over about 0.1 eV, is highest (4.10) at +1.15 eV. It stays above half of that from +0.98 to +1.38 eV. Within 1.5 eV of the Fermi level it is lowest (0.30) at −0.05 eV."]}, "run_times": {"this_property": ["Our DFT code, r²SCAN single point with density of states (6 atoms, 500 k-points, 2,592-point k-mesh for the density of states): 17 s on 16 vCPUs (Intel Xeon)."]}}